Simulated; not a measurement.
{"formula": "Ni3OF5", "space_group": "Pmn2_1", "property": "Bader charges", "method": {"name": "r²SCAN+U (U = 2.4 eV on Ni), with Bader's analysis of the density", "program": "our DFT code", "known_error": "In our tests on over 100 crystals, our DFT code's and VASP's mean charges of an element differed by 0.01 e in the median, and by about 0.3 e at most, in perchlorates, where our DFT code's match a calculation with all the electrons."}, "notes": ["A Bader charge is not an oxidation state: in a salt it's usually smaller, and in an alloy it also counts how the atoms share the space.", "Our own script averages the atoms' charges, and gives any maximum of the density on a bond between two like atoms of a non-metal or metalloid to those atoms.", "The remaining notes are on the crystal's structure and ground state.", "In our tests on five chlorides and bromides, the gap in r²SCAN with a U was up to 1.5 eV too narrow. We have tested no fluoride, whose gap may be several eV too narrow.", "r²SCAN+U can choose the wrong magnetic order, or give one to a crystal that really has none."], "caution": "The crystal's structure or ground state is in some doubt; see the notes after the results.", "structure": {"cell": {"a": 9.191, "b": 4.644, "c": 4.648}, "sites": [["Ni", "2a", 0, 0.2329, 0], ["Ni", "4b", 0.162, 0.7521, 0.4792], ["O", "2a", 0, 0.9396, 0.2923], ["F", "2a", 0, 0.5389, 0.6892], ["F", "4b", 0.1674, 0.0483, 0.7908], ["F", "4b", 0.1692, 0.4421, 0.1808]], "relaxed_in": "r²SCAN+U (U = 2.4 eV on Ni)", "starting_structure": "a calculated one from the Alexandria database"}, "values": {"mean_charges_e": {"Ni": 1.52, "O": -0.79, "F": -0.75}, "mean_basin_volumes_Å3": {"Ni": 8.6, "O": 12.5, "F": 12.2}}, "ground_state": {"method": "r²SCAN+U", "program": "our DFT code", "energy_above_hull_meV_per_atom": 67, "magnetic_order": "antiferromagnetic"}, "notes_on_the_results": {"notes": ["The remaining notes are on the crystal's structure and ground state.", "A non-collinear magnetic order, of which none was calculated, is likely to be lower."]}, "run_times": {"this_property": ["Our DFT code, r²SCAN+U single point with Bader charges (36 atoms, 90 k-points, spin-polarised): 83 s on 16 vCPUs (AMD EPYC)."]}}